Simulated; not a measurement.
{"formula": "Y3Cu2", "space_group": "Cmmm", "property": "orbital make-up of the electronic states", "method": {"name": "r²SCAN, with Löwdin's projections of the states", "program": "our DFT code", "known_error": "In our tests on 61 crystals, our DFT code and VASP agreed within 0.05 eV on a centre and 1 point on a share nine times in ten, but another choice of orbitals often changes a share by 10 to 60% of itself, and typically moves a centre by 0.1 eV, or by 0.3 for an early metal's d and 0.7 for a metal's p."}, "notes": ["Our DFT code projects the states on free atoms' orbitals, made orthogonal by Löwdin's method, and our own script averages over energy, so counts and shares are approximate.", "A shell's centre is the mean energy of the middle 80% of its filled states, over all its element's atoms, and its marks are the means around their 10% and 90% points. Its count includes its share of the bonds, so a formally empty shell has one too.", "Energies are from the Fermi level, and states are counted down to −12 eV, or −17 for Y 4d. A shell may have gaps between its marks, so its centre is a mean and needn't be a level. Weight in a distant band can pull a mark far out, and the centre too.", "Densities of states are of both spins, and are converged to about 5%, except beside narrow peaks and in dips. Those at the Fermi level are averaged over about 0.1 eV, so beside a steep edge they take in its tail.", "The rest of the states lies in shells that aren't named, such as most elements' outer s, or in no orbital, as between the atoms. Most metals' empty p shells aren't projected on, so their neighbours' counts and shares take in part of that weight.", "The d shell of Y is wide enough to take in part of the neighbours' states, so its weight in the filled states and at the Fermi level can be too high."], "caution": "The crystal's structure or ground state is in some doubt; see the notes after the results.", "structure": {"cell": {"a": 4.478, "b": 14.12, "c": 3.825}, "sites": [["Y", "2a", 0, 0, 0], ["Y", "4j", 0, 0.3521, 0.5], ["Cu", "4i", 0, 0.2036, 0]], "relaxed_in": "r²SCAN", "starting_structure": "a calculated one from the Alexandria database"}, "values": {"filled_shells": {"Y 4d": {"electrons_per_atom": 2.1, "centre_eV": -1.52, "lower_mark_eV": -4.0, "upper_mark_eV": -0.2}, "Cu 3d": {"electrons_per_atom": 9.7, "centre_eV": -3.45, "lower_mark_eV": -3.9, "upper_mark_eV": -2.8}}, "states_at_the_fermi_level_per_eV_per_atom": 0.82, "mean_states_per_eV_per_atom_in_ranges_from_the_fermi_level": {"−1.5 to 0 eV": 0.69, "−0.3 to 0 eV": 0.77, "0 to 0.3 eV": 0.95, "0 to 1.5 eV": 1.14}, "shares_at_the_fermi_level_percent": {"Y 4d": 73, "Cu 3d": 3, "the rest": 24}, "states_at_the_fermi_level_per_eV_per_atom_of_its_element": {"Y 4d": 0.99, "Cu 3d": 0.061}}, "ground_state": {"method": "r²SCAN", "program": "our DFT code", "energy_above_hull_meV_per_atom": 36, "magnetic_order": "none"}, "notes_on_the_results": {"notes": ["Within 1.5 eV of the Fermi level the density of states, per eV and atom and averaged over about 0.1 eV, is highest (1.38) at +0.50 eV. Within 1.5 eV of the Fermi level it is lowest (0.26) at the lower end of that range.", "The remaining notes are on the crystal's structure and ground state.", "Learned potentials relaxed some other structures of this formula and put them higher, and DFT didn't calculate them, so one may still be lower."]}, "run_times": {"this_property": ["Our DFT code, r²SCAN single point with density of states (5 atoms, 576 k-points, 3,825-point k-mesh for the density of states): 16 s on 16 vCPUs (AMD EPYC)."]}}